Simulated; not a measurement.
{"formula": "AgAu2PS4", "space_group": "I222", "property": "Pockels effect", "method": {"name": "r²SCAN perturbation theory for χ⁽²⁾, the Raman tensors and the Born charges, and r²SCAN+rVV10 finite displacements for the vibrations at Γ, in a clamped cell at 0 K and at low optical frequency", "program": "The DFT code, with our own scripts for combining those by Veithen, Gonze and Ghosez's formula", "known_error": "In our tests of χ⁽²⁾, from which the electrons' part follows, on CdTe, ZnGeP₂, GaAs and ZnO, whose gaps in r²SCAN are under 1.5 eV, the largest entries were 1.2, 1.2, 1.35 and 3.2 times those measured with infrared light (ZnO's by Zu et al., arXiv:2304.14532), and a smaller entry was far rougher."}, "notes": ["The electrons' response keeps r²SCAN's own gap, which is about 1.5 eV on its k-mesh, though a mesh can miss the band edges. The electrons' part of r doesn't rest on the vibrations, and is given for its own best directions.", "The values leave out spin–orbit coupling.", "The remaining notes are on the crystal's structure and ground state.", "r²SCAN+rVV10 puts Cu's and Ag's filled d levels too high, so such a compound's gap is typically 0.6 to 1.1 eV too narrow, and can close.", "With spin–orbit coupling a gap in r²SCAN+rVV10 is usually too narrow, so it needn't be nearer the real one than the gap without."], "values": {"largest_r_pm_per_V": null, "largest_n3r_pm_per_V": null, "largest_n3r_over_the_permittivity_along_the_field_pm_per_V": null, "largest_electrons_part_pm_per_V": 2.07, "refractive_indices_for_light_polarised": {"along a": 2.751, "along b": 2.729, "along c": 2.348}}, "structure": {"cell": {"a": 6.026, "b": 6.352, "c": 8.967}, "sites": [["Ag", "2a", 0, 0, 0], ["Au", "4h", 0.5, 0.2561, 0], ["P", "2d", 0, 0.5, 0], ["S", "8k", 0.1847, 0.3118, 0.8558]], "relaxed_in": "r²SCAN+rVV10", "starting_structure": "a calculated one from the Alexandria database"}, "ground_state": {"method": "r²SCAN+rVV10", "program": "dft", "energy_above_hull_meV_per_atom": 40, "magnetic_order": "none"}, "notes_on_the_results": {"notes": ["No r is given. A vibration at Γ is imaginary, at 56i cm⁻¹, so in r²SCAN+rVV10 the crystal would distort, unless zero-point motion or heat holds it. The ions' response is given only at a minimum. That vibration's kinetic energy is 71% Ag, 15% Au and 13% S. Moving the atoms along the vibration at 56i cm⁻¹ would lower the space group to C2."]}, "run_times": {"this_property": ["r²SCAN DFPT Raman tensors and χ⁽²⁾ with their ground state (8 atoms, 4×4×4 k-mesh, 6×6×6 k-mesh for the density and further k-points of its own for the field's response): 2.4 min on 16 vCPUs (AMD EPYC).", "r²SCAN+rVV10 finite-difference Γ-point phonons with their ground state (8 atoms, 108 k-points): 46 s on 16 vCPUs (AMD EPYC).", "r²SCAN DFPT permittivity and Born charges with their ground state (8 atoms, 108 k-points, further k-points of its own for the field's response): 33 s on 16 vCPUs (AMD EPYC).", "Together these used 59 vCPU-minutes."]}}